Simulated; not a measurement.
{"formula": "ZnNi5Se8", "space_group": "F-43m", "property": "magnetic ordering temperature, exchange couplings and magnons", "method": {"name": "r²SCAN linear response, with a classical Monte Carlo", "program": "The DFT code and UppASD 6.0.2"}, "notes": ["The spins are turned slightly, with all the electrons free to relax, and the energy is mapped on E = −Σ J e·e over pairs of unit vectors, so a positive J favours parallel spins.", "The Curie–Weiss temperature is much rougher than an ordering temperature, and can have the wrong sign where couplings compete.", "A coupling's neighbours are the number of such pairs that an atom of its first site has, on average.", "An element's sites are numbered as they come in the structure.", "The remaining notes are on the crystal's structure and ground state.", "Without a U, r²SCAN can turn an insulating sulfide or selenide with moments into a metal, as r²SCAN did GaV₄S₈ in our tests, though most such metals had no gap in HSE06 either.", "r²SCAN can give a metal moments that are too large, or that the real one lacks, and can choose the wrong order."], "caution": "Some of these results are doubtful; see the notes after them.", "values": {"curie_temperature_K": 356, "mean_field_temperature_K": 471, "curie_weiss_temperature_K": -168, "model_keeps_the_order": true, "magnon_bandwidth_meV": 370, "spin_wave_stiffness_meV_Å2": 1600, "exchange_stiffness_pJ_per_m": 5.4, "mean_spins_with_what_they_induce_μB": {"Ni1": 0.94, "Ni2": 0.78}, "chief_couplings": [{"pair": "Ni2–Ni2", "distance_Å": 3.55, "neighbours": 3, "spins": "parallel", "J_meV": 4.4}, {"pair": "Ni2–Ni2", "distance_Å": 3.61, "neighbours": 3, "spins": "parallel", "J_meV": 5.6}, {"pair": "Ni2–Ni2", "distance_Å": 6.2, "neighbours": 12, "spins": "parallel", "J_meV": -1.2}, {"pair": "Ni2–Ni2", "distance_Å": 7.16, "neighbours": 6, "spins": "parallel", "J_meV": 4.4}, {"pair": "Ni2–Ni2", "distance_Å": 7.16, "neighbours": 6, "spins": "parallel", "J_meV": 2.4}, {"pair": "Ni1–Ni2", "distance_Å": 4.19, "neighbours": 12, "spins": "opposed", "J_meV": -18.2}, {"pair": "Ni1–Ni1", "distance_Å": 7.16, "neighbours": 12, "spins": "parallel", "J_meV": -3.3}, {"pair": "Ni1–Ni1", "distance_Å": 10.12, "neighbours": 6, "spins": "parallel", "J_meV": 1.3}]}, "structure": {"cell": {"a": 10.124}, "sites": [["Zn", "4a", 0, 0, 0], ["Ni", "4c", 0.25, 0.25, 0.25], ["Ni", "16e", 0.624, 0.624, 0.624], ["Se", "16e", 0.3838, 0.3838, 0.3838], ["Se", "16e", 0.863, 0.863, 0.863]], "relaxed_in": "r²SCAN", "starting_structure": "a calculated one from the Alexandria database"}, "ground_state": {"method": "r²SCAN", "program": "dft", "energy_above_hull_meV_per_atom": 46, "magnetic_order": "ferrimagnetic"}, "notes_on_the_results": {"notes": ["In this calculation it is a metal.", "All of one atom's couplings add up to: Ni1 +155, Ni2 +112 meV. In such a sum each counts as positive where it favours this order. The model fades them out between 12 and 24 Å, and each sum is of the faded ones, though the chief couplings are given whole. In the model, parallel spins lie 75 meV per spin above this order, with the structure held.", "In the model this order is stable against every small turn, so no spiral, canting or other order lies lower.", "Moments this small change their size as they turn, which the model leaves out, so the temperatures may be wrong by a factor of two or more. In a ferrimagnet the Curie–Weiss temperature describes only the susceptibility far above the transition, and says little about the transition itself.", "The magnons are from linear spin-wave theory without anisotropy. The higher magnons would be broadened by the electrons' spin flips. The model holds these small moments at a fixed size, so its magnons may be far off.", "The response is on a k-mesh of 343 points, with a smearing of 0.1 eV.", "A metal's distant couplings converge slowly. In our test on 142 metals of up to 16 atoms, by the force theorem, a k-mesh 1.5 times as fine, with the couplings faded out by 36 Å, changed the mean-field temperature by a median 1%. It changed those stiffnesses and magnon speeds that we would give as values by a median 3%, and one in ten by over 14%, and it reversed the order's stability against small turns in 9 of the metals."]}, "run_times": {"this_property": ["r²SCAN single point (14 atoms, 4×4×4 k-mesh, spin-polarised, light settings): 20 s on 4 vCPUs (Intel Xeon).", "r²SCAN single point with exchange couplings (14 atoms, 7×7×7 k-mesh, spin-polarised): 11 min on 8 vCPUs (Intel Xeon).", "UppASD, classical Heisenberg Monte Carlo temperature scan with the model's ground state and spin waves (5 spins and 2,764 couplings per cell, supercells of some thousands of spins): 6.7 min on 2 vCPUs (AMD EPYC).", "Together these used 99 vCPU-minutes."]}}